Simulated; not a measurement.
{"formula": "Ba2Ag3Ge", "space_group": "Pmm2", "property": "plasma frequency and Fermi velocity", "method": {"name": "r²SCAN", "program": "Our DFT code and BoltzTraP2 26.3.1", "known_error": "In our tests on 28 metals, its plasma frequencies missed the measured ones by 13% in the median and were mostly too high, most of all in the magnets Fe and FeSn, at 1.7 and 2.6 times the measured."}, "notes": ["BoltzTraP2 interpolated the bands from 208 irreducible k-points. The sums over the Fermi surface are at 300 K, without spin–orbit coupling. The plasma frequency is Drude's, unscreened. All electrons are taken to have one mean free path λ, which isn't calculated. Correlations that make electrons heavier are left out."], "structure": {"cell": {"a": 4.643, "b": 4.729, "c": 8.072}, "sites": [["Ba", "1a", 0, 0, 0], ["Ba", "1b", 0, 0.5, 0.4852], ["Ag", "1c", 0.5, 0, 0.3088], ["Ag", "1c", 0.5, 0, 0.6578], ["Ag", "1d", 0.5, 0.5, 0.8443], ["Ge", "1d", 0.5, 0.5, 0.1741]], "relaxed_in": "r²SCAN", "starting_structure": "a calculated one from the Alexandria database"}, "values": {"plasma_frequency_eV": 2.78, "rms_fermi_velocity_1e5_m_per_s": 3.48, "resistivity_times_mean_free_path_1e-16_ohm_m2": 25.2, "lowest_plasma_frequency_eV": 2.28, "highest_plasma_frequency_eV": 3.37, "resistivity_times_mean_free_path_along_best_axis_1e-16_ohm_m2": 19.2, "resistivity_times_mean_free_path_along_worst_axis_1e-16_ohm_m2": 31.7}, "ground_state": {"method": "r²SCAN", "program": "our DFT code", "energy_above_hull_meV_per_atom": 55, "magnetic_order": "none"}, "repeats": [{"of": "a sum over the Fermi surface", "report": ["Fermi surface at 300 K, on the structure that our DFT code relaxed, by BoltzTraP2 on VASP's bands in r²SCAN without spin–orbit coupling.", "The plasma frequency is 3.37 eV along c, 2.65 along b and 2.29 along a, with a root mean square of 2.81. The root-mean-square velocity is 3.51 × 10⁵ m/s. On its own k-mesh and at 300 K, this sum has 0.72 states per eV and atom at the Fermi level.", "With one mean free path for all electrons, the resistivity times that path is 19.4 × 10⁻¹⁶ Ω m² along c, 27.6 along b and 31.1 along a, with a harmonic mean of 25.0.", "Each run chooses its own uniform k-mesh, which here has 3,136 points, so part of any difference from another run may be the mesh's."], "run_times": {"this_calculation": ["BoltzTraP2, band interpolation and Boltzmann transport, 3 runs (6 atoms, 5 bands): from 5 s (80 irreducible k-points) to 6 s (516 irreducible k-points) on 4 vCPUs (AMD EPYC), summing to 16 s."]}}], "notes_on_the_results": {"notes": ["The plasma frequency is 3.37 eV along c, 2.58 along b and 2.28 along a, with a root mean square of 2.78. On their own k-mesh, these sums have 0.72 states per eV and atom at the Fermi level.", "The resistivity times λ is 19.2 × 10⁻¹⁶ Ω m² along c, 28.4 along b and 31.7 along a, with a harmonic mean of 25.2."]}, "run_times": {"this_property": ["Our DFT code, r²SCAN single point with band energies (6 atoms, 280 k-points, bands at 80 k-points): 31 s on 4 vCPUs (AMD EPYC).", "Our DFT code, r²SCAN single point with band energies, 2 runs (6 atoms, 280 k-points): 12 s (bands at 208 k-points) and 16 s (bands at 320 k-points) on 16 vCPUs (AMD EPYC).", "BoltzTraP2, band interpolation and Boltzmann transport, 2 runs (6 atoms, 5 bands): 5 s (80 irreducible k-points) and 5 s (208 irreducible k-points) on 4 vCPUs (AMD EPYC).", "Together these used 10 vCPU-minutes."]}}